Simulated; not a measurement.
{"formula": "Y2NiAlO6", "space_group": "P2_1/c", "property": "Bader charges", "method": {"name": "r²SCAN+U (U = 2.4 eV on Ni), with Bader's analysis of the density", "program": "our DFT code", "known_error": "In our tests on over 100 crystals, our DFT code's and VASP's mean charges of an element differed by 0.01 e in the median, and by about 0.3 e at most, in perchlorates, where our DFT code's match a calculation with all the electrons."}, "notes": ["Sites are numbered by element in the order of the structure's list, and are given only where an element's atoms differ by 0.05 e or more.", "A Bader charge is not an oxidation state: in a salt it's usually smaller, and in an alloy it also counts how the atoms share the space.", "Our own script averages the atoms' charges, and gives any maximum of the density on a bond between two like atoms of a non-metal or metalloid to those atoms.", "The remaining notes are on the crystal's structure and ground state.", "In our tests on oxides, the gap in r²SCAN with a U missed measured ones by 0.5 eV on average, and was about as often too wide as too narrow.", "r²SCAN+U can choose the wrong magnetic order, or give one to a crystal that really has none."], "caution": "The crystal's structure or ground state is in some doubt; see the notes after the results.", "values": {"mean_charges_e": {"Y": 2.24, "Ni": 1.45, "Al": 2.58, "O": -1.42}, "charges_of_unlike_sites_e": {"O1": -1.49, "O2": -1.39, "O3": -1.38}, "mean_basin_volumes_Å3": {"Y": 11.7, "Ni": 7.4, "Al": 3.1, "O": 11.8}}, "structure": {"cell": {"a": 5.183, "b": 5.545, "c": 8.946, "beta": 125.41}, "sites": [["Y", "4e", 0.2316, 0.0727, 0.7492], ["Ni", "2a", 0, 0, 0], ["Al", "2d", 0.5, 0, 0.5], ["O", "4e", 0.1615, 0.1825, 0.452], ["O", "4e", 0.2569, 0.6974, 0.4528], ["O", "4e", 0.3445, 0.0248, 0.2491]], "relaxed_in": "r²SCAN+U (U = 2.4 eV on Ni)", "starting_structure": "a calculated one from the Alexandria database"}, "ground_state": {"method": "r²SCAN+U", "program": "our DFT code", "energy_above_hull_meV_per_atom": 32, "magnetic_order": "ferromagnetic", "kind_of_order_is_decided_in_this_method": false}, "notes_on_the_results": {"notes": ["The remaining notes are on the crystal's structure and ground state.", "The magnetic order is undecided, since the lowest states are too close to rank with confidence.", "The gap depends on the order: in r²SCAN+U and on the same k-points, another state, with opposed spins and no net moment, has a gap that is 0.19 eV wider."]}, "run_times": {"this_property": ["Our DFT code, r²SCAN+U single point with Bader charges (20 atoms, 192 k-points, spin-polarised): 42 s on 16 vCPUs (AMD EPYC)."]}}